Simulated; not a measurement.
{"title": "Ge₂H₆(g) + Cl* → GeH₃* + GeH₃Cl(g), at a surface Si atom on Cl-covered Si(111)", "sort": "exchange with a surface group", "process": "epitaxy on Si from the vapour, or its doping, pretreatment or contamination", "equation": "Ge₂H₆(g) + Cl* → GeH₃* + GeH₃Cl(g)", "surface": "Cl-covered Si(111): unreconstructed. Each dangling bond bears Cl. The site is a surface Si atom. In the equation, * marks a group on the surface.", "molecules": ["digermane"], "series": [{"series": "exchange with a surface group, as the reaction changes (crystal: Si; face: (111); cover of the other sites: Cl; at a surface Si atom)", "what_changes": "the reaction", "here": "Ge₂H₆(g) + Cl* → GeH₃* + GeH₃Cl(g)"}, {"series": "exchange with a surface group, as the face changes (reaction: Ge₂H₆(g) + Cl* → GeH₃* + GeH₃Cl(g); crystal: Si; cover of the other sites: Cl)", "what_changes": "the face", "here": "(111), at a surface Si atom"}, {"series": "exchange with a surface group, as the crystal changes (reaction: Ge₂H₆(g) + Cl* → GeH₃* + GeH₃Cl(g); face: (111); cover of the other sites: Cl)", "what_changes": "the crystal", "here": "Si, at a surface Si atom"}], "method": {"slab": "The slab has 8 atomic layers, and was built at the bulk's r²SCAN+rVV10 lattice constants. Its lowest two layers are held, as is the underside's ending of H. The top's reconstruction and cover were chosen, and weren't tested against others. For this record DFT relaxed all but the 27 held atoms of the slab's 90 (Si₇₂H₉Cl₉), in a periodic cell of 11.53 by 11.53 Å at 120° (1.15 nm²) that is 32.5 Å high. Any DFT that went into making the slab beforehand, as for its lattice constants, was done in our DFT code, another plane-wave PAW code.", "dft": "Plane-wave PAW DFT in VASP 6.6.1, with a cutoff of 500 eV, a 2×2 mesh of k-points shifted from Γ by 0.5 and 0.5 of a step, Gaussian smearing of 0.02 eV and a dipole correction. Each gas is one molecule in a box, at the same cutoff. The PAW datasets are VASP's Cl_h, Ge_d, H_GW and Si, whose projectors are applied in real space on slabs. Structures were converged on r²SCAN+rVV10's own forces, to 0.03 eV/Å unless a doubt says otherwise, by our optimiser, in which a learned potential only chooses the next point. Each energy is then a single point from a fresh start, with its total moment held at a whole number. Where a closed shell on a slab had orbitals that polarise easily, or a narrow gap, a start with opposed moments was tried too, and a triplet if that won, if the gap was narrow or, in r²SCAN+rVV10, if one atom had filled and empty levels close together. A molecule with a small gap was tried at other total moments. Other methods began from r²SCAN+rVV10's moments, and on a slab kept an open shell's total. The lowest state is given, and that search can miss a lower one. The values in HSE06-D3(BJ), rev-vdW-DF2 and RPBE are such single points on r²SCAN+rVV10's structures, and not those methods' own minima or saddles. RPBE has no dispersion term, so can put a state that dispersion binds, as it does a large adsorbed molecule, far too high. Short launches in RPBE start each run, seed its spins, and print the charges of r²SCAN+rVV10's orbitals, which they then hold still. Their energies and forces, of which VASP can warn, aren't used.", "search": "Paths were searched with the potential PET-MAD (PET-MAD-S 1.6, learned from r²SCAN without spin), with D3(BJ) added. From 1 choice of reacting atoms it relaxed 329 poses with the bonds half made, tried to climb from 48 of them to saddles, and drove the bonds from 30 other starts, and found 17 paths, repeats included. One of the lowest paths was then tried in DFT. A path, or another reaction altogether, may exist.", "zero_point_terms": "They are harmonic, from the vibrations of 13 atoms at and around the reacting bonds, with all the others held. Each is for r²SCAN+rVV10's own states, and needn't suit a method whose value is between others. DFT's are from central differences of 0.03 Å, which soften the turning of an X–H, so that a free H₂'s or HF's reads up to about 200i cm⁻¹. "}, "known_errors": ["This sort of step hasn't been checked against measurements. Where 17 of our saddles' energies from the gas were set against experiments, mostly for small molecules on silicon and metals, r²SCAN+rVV10 was off by 0.38 eV on average (70% of their mean size), and too low in 16. On the same structures the error was 0.30 eV (55%) in rev-vdW-DF2, 0.28 eV (51%) in RPBE. These checks, and any counts of repeated searches, are from calculations in our DFT code, another code. On our DFT code's structures for 81 cases, VASP's barriers and energies differed from that code's by a mean 0.016 eV in r²SCAN+rVV10 (1.4% of their mean size), by 0.009 eV or less in HSE06-D3(BJ) and RPBE (under 1%), and by 0.031 eV in rev-vdW-DF2 (3%). In the 38 quickest of 64 cases that were repeated whole, r²SCAN+rVV10's values differed by a median 0.013 eV (1%). But three of those searches ended with another path or site, and had values up to fourfold, or 1.5 eV, apart.", "In 94 random steps of this kind, a second search with two to four times the tries found a path more than 0.1 eV lower, or one with no barrier, in 6, where barriers averaged 1.0 eV. Six slower ones hadn't ended, and neither search can find a mechanism that wasn't among its routes.", "In our DFT code, a finer k-mesh moved barriers and reaction energies by under 0.01 eV on average (under 1%), and by 0.17 eV at most.", "Energies are electronic ones, extrapolated to no smearing, with no zero-point, thermal or entropy terms and no spin–orbit coupling. They hold for this slab and coverage, and the slab's size wasn't varied for this case."], "reacting_bonds": {"where_the_product's_search_began": "the two bonds swap partners", "bonds_to_form": ["Ge91–Si5", "Ge92–Cl89"], "bonds_to_break": ["Ge91–Ge92", "Si5–Cl89"]}, "outcome": "No path for this step was found, so the barrier is unknown. One search ended thus: “The search hadn't ended after 359 DFT calculations.” The product is the lowest that a separate search with the potential found, relaxed by DFT.", "values": [{"quantity": "barrier", "definition": "No path was found.", "eV": null}, {"quantity": "adsorption energy", "definition": "The energy of the adsorbed complex less that of the reactants apart. It's negative where the gas binds, before it reacts. Only places near the reacting sites were searched.", "eV": {"r²SCAN+rVV10": -0.23, "HSE06-D3(BJ)": -0.3, "rev-vdW-DF2": -0.23, "RPBE": 0.13}, "agreement": "The slab's 3 methods with dispersion agree on the sign, and span 0.07 eV, or 30% of r²SCAN+rVV10's value. RPBE, without dispersion, has the opposite sign to r²SCAN+rVV10.", "zero_point_term_to_add_eV": {"r²SCAN+rVV10": 0.01}}, {"quantity": "reaction energy", "definition": "The energy of the products apart less that of the reactants apart. It's negative where the step releases energy.", "eV": {"r²SCAN+rVV10": 0.14, "HSE06-D3(BJ)": 0.02, "rev-vdW-DF2": 0.12, "RPBE": 0.34}, "agreement": "The slab's 3 methods with dispersion agree on the sign, and span 0.12 eV, or 86% of r²SCAN+rVV10's value. RPBE, without dispersion, has the same sign as r²SCAN+rVV10.", "zero_point_term_to_add_eV": {"r²SCAN+rVV10": 0.02}}], "notes": ["HSE06-D3(BJ)'s exact exchange is on VASP's coarser grid (PRECFOCK = Fast). "], "states": {"about": "All of these are r²SCAN+rVV10's, unless a key names another method. An atom's number is its place in the cell, and a bonded neighbour is any atom within about 1.3 times the sum of the covalent radii, which at a saddle can be a mere contact. Energies count from the surface before the step, with any arriving gas far away. Stiff vibrations are the harmonic ones above 1300 cm⁻¹, of the atoms around the reacting bonds alone. A slab's gap and edges are those of the whole thin slab at its k-points, surface states and underside included, so they aren't the material's own. Those points omit Γ, so they can overstate even the slab's gap, and serve only to compare states. Where a molecule has no bound empty level, its LUMO is a state of its box. The dipole is the whole cell's, and is positive where its positive end is on top. Bader's charges are left out where their basins were doubtful, and on a slab with covalent bonds between like atoms, where their signs can mislead. Hirshfeld's are on another scale, and are usually several times smaller. ", "in_order": [{"state": "the surface before the step", "is": "a minimum", "lengths_Å": {"Si5–Cl89": 2.06}, "bonded_neighbours_Å": {"Si5": "Cl89 2.06, Si18 2.35, Si14 2.35, Si17 2.35", "Cl89": "Si5 2.06"}, "hirshfeld_charges_e": {"Si5": 0.1, "Cl89": -0.08}, "gap_eV": {"r²SCAN+rVV10": 1.19, "HSE06-D3(BJ)": 1.62}, "band_edges_from_the_vacuum_eV": {"r²SCAN+rVV10": {"highest_filled": -6.01, "lowest_empty": -4.82}, "HSE06-D3(BJ)": {"highest_filled": -6.32, "lowest_empty": -4.7}}, "dipole_e_Å": -0.69}, {"state": "the arriving gas", "is": "a molecule of Ge₂H₆", "lengths_Å": {"Ge91–Ge92": 2.4}, "stiff_vibrations_per_cm": [2128, 2134, 2143, 2146, 2154, 2157], "bonded_neighbours_Å": {"Ge91": "H97 1.53, H98 1.53, H96 1.53, Ge92 2.40", "Ge92": "H95 1.53, H94 1.53, H93 1.53, Ge91 2.40"}, "hirshfeld_charges_e": {"Ge91": 0.19, "Ge92": 0.19}, "homo_lumo_gap_eV": {"r²SCAN+rVV10": 6.94, "HSE06-D3(BJ)": 7.16}}, {"state": "the adsorbed complex", "is": "a minimum off the path, the lowest that was found with the gas whole, which may lie at another site", "energy_eV": -0.23, "lengths_Å": {"Ge91–Ge92": 2.4, "Ge92–Cl88": 3.69, "H93–Cl85": 3.07}, "stiff_vibrations_per_cm": [2127, 2130, 2142, 2144, 2153, 2157], "bonded_neighbours_Å": {"Cl85": "Si6 2.06", "Cl88": "Si9 2.06", "Ge91": "H97 1.53, H96 1.53, H98 1.53, Ge92 2.40", "Ge92": "H93 1.53, H95 1.53, H94 1.53, Ge91 2.40", "H93": "Ge92 1.53"}, "hirshfeld_charges_e": {"Cl85": -0.06, "Cl88": -0.05, "Ge91": 0.16, "Ge92": 0.16, "H93": -0.08}, "gap_eV": {"r²SCAN+rVV10": 1.19, "HSE06-D3(BJ)": 1.62}, "dipole_e_Å": -0.71}, {"state": "the surface after the step", "is": "a minimum", "lengths_Å": {"Ge91–Si5": 2.41}, "stiff_vibrations_per_cm": [2175, 2201, 2202], "bonded_neighbours_Å": {"Si5": "Si14 2.35, Si18 2.36, Si17 2.36, Ge91 2.41", "Ge91": "H96 1.52, H97 1.52, H98 1.52, Si5 2.41"}, "hirshfeld_charges_e": {"Si5": 0.01, "Ge91": 0.14}, "gap_eV": {"r²SCAN+rVV10": 1.2, "HSE06-D3(BJ)": 1.63}, "band_edges_from_the_vacuum_eV": {"r²SCAN+rVV10": {"highest_filled": -5.83, "lowest_empty": -4.63}, "HSE06-D3(BJ)": {"highest_filled": -6.14, "lowest_empty": -4.51}}, "dipole_e_Å": -0.56}, {"state": "the leaving gas", "is": "a molecule of GeH₃Cl", "lengths_Å": {"Ge92–Cl89": 2.15}, "stiff_vibrations_per_cm": [2161, 2178, 2183], "bonded_neighbours_Å": {"Cl89": "Ge92 2.15", "Ge92": "H94 1.52, H93 1.52, H95 1.52, Cl89 2.15"}, "hirshfeld_charges_e": {"Cl89": -0.18, "Ge92": 0.33}, "homo_lumo_gap_eV": {"r²SCAN+rVV10": 6.62, "HSE06-D3(BJ)": 7.32}}]}, "structures": {"about": "Positions in Å of the reacting groups and the atoms that hold them, with the vacuum along +z. The slab is periodic in its plane, so two bonded atoms may be printed a cell apart. The minima and saddles are r²SCAN+rVV10's.", "the surface before the step": "Si5 1.92 5.55 17.66; Si14 1.92 3.33 16.90; Si17 0.00 6.65 16.90; Si18 3.85 6.66 16.89; Cl89 1.93 5.54 19.73", "the surface after the step": "Si5 1.93 5.54 17.78; Si14 1.94 3.35 16.92; Si17 0.02 6.63 16.92; Si18 3.82 6.65 16.92; Ge91 1.93 5.54 20.19; H96 2.76 4.36 20.67; H97 0.50 5.41 20.68; H98 2.53 6.84 20.68"}, "run_times": ["relaxations with the learned potential PET-MAD and D3(BJ) (90 atoms): 24 s on 8 vCPUs (AMD EPYC).", "search for the step's paths with the learned potential PET-MAD and D3(BJ), 2 runs (98 atoms): 5,966 to 6,217 s each on 16 vCPUs (AMD EPYC).", "r²SCAN+rVV10 relaxation in VASP, with the learned potential PET-MAD choosing the steps, 6 runs (90 to 98 atoms): 563 to 2,358 s each on 32 vCPUs (AMD EPYC, Intel Xeon).", "r²SCAN+rVV10 single point in VASP, after a rough start in RPBE, 6 runs (90 to 98 atoms): 316 to 645 s each on 32 vCPUs (AMD EPYC, Intel Xeon).", "r²SCAN+rVV10 relaxation of a molecule in VASP, with the learned potential PET-MAD choosing the steps, 4 runs (5 to 8 atoms): 113 to 3,144 s each on 8 vCPUs (AMD EPYC).", "r²SCAN+rVV10 single point of a molecule in VASP, after a rough start in RPBE, 2 runs (5 to 8 atoms): 143 to 305 s each on 8 vCPUs (AMD EPYC).", "r²SCAN+rVV10 search for saddles and their ends in VASP, with the learned potential PET-MAD choosing the steps, 2 runs (98 atoms): 28,066 to 86,546 s each on 32 vCPUs (AMD EPYC).", "search for the lowest product with the learned potential PET-MAD and D3(BJ) (98 atoms): 176 s on 16 vCPUs (Intel Xeon).", "rev-vdW-DF2 single point of a molecule in VASP, after a rough start in RPBE, 2 runs (5 to 8 atoms): 99 to 143 s each on 8 vCPUs (AMD EPYC, Intel Xeon).", "RPBE single point of a molecule in VASP, after a rough start in RPBE, 2 runs (5 to 8 atoms): 22 to 39 s each on 8 vCPUs (AMD EPYC, Intel Xeon).", "HSE06-D3(BJ) single point of a molecule in VASP, after a rough start in RPBE, 2 runs (5 to 8 atoms): 39 to 131 s each on 8 vCPUs (AMD EPYC, Intel Xeon).", "rev-vdW-DF2 single point in VASP, after a rough start in RPBE, 4 runs (90 to 98 atoms): 438 to 831 s each on 16 vCPUs (AMD EPYC, Intel Xeon).", "RPBE single point in VASP, after a rough start in RPBE, 4 runs (90 to 98 atoms): 277 to 405 s each on 16 vCPUs (AMD EPYC, Intel Xeon).", "HSE06-D3(BJ) single point in VASP, after a rough start in RPBE, 4 runs (90 to 98 atoms): 3,556 to 13,326 s each on 32 vCPUs (AMD EPYC).", "r²SCAN+rVV10 force constants by finite differences in VASP, 4 runs (90 to 98 atoms): 6,398 to 10,584 s each on 32 vCPUs (AMD EPYC, Intel Xeon).", "r²SCAN+rVV10 force constants by finite differences in VASP, 2 runs (5 to 8 atoms): 749 to 2,237 s each on 8 vCPUs (AMD EPYC, Intel Xeon)."]}